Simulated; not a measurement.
{"formula": "InAsF6", "space_group": "R-3", "property": "point defect", "of": {"defect": "interstitial As"}, "method": {"name": "r²SCAN supercell at one k-point, searched from several starting structures in PBEsol, corrected for its size, and set against HSE06's band edges", "program": "VASP 6.6.1, with our DFT code for the band edges and the permittivity, and pydefect 0.10.1 for the correction"}, "notes": ["Charges from +3 to +1 were calculated, in a supercell of 64 atoms whose images lie 10.0 Å apart. There, at one mean-value k-point, away from Γ, VASP relaxed twelve defect structures with PBEsol, and then, with r²SCAN, the best at each charge that the defect held. A relaxation stops, often at its first step in the second functional, once it is predicted to gain under 4 meV more in the first or 8 meV in the second, and that gain is counted. One that runs out of steps may have up to 50 meV left. The size correction (after Kumagai and Oba) uses a static permittivity of 14 to 29 by axis.", "Only its likeliest places were calculated, so a lower one may have been missed. Only the nearest neighbours are listed, so longer bonds may be left out.", "The remaining notes are on the crystal's structure and ground state.", "The gap of a halide in r²SCAN is typically 25 to 35% too narrow, by our tests."], "caution": "Some of these results are doubtful; see the notes after them.", "structure": {"cell": {"a": 7.447, "c": 7.561}, "sites": [["In", "3a", 0, 0, 0], ["As", "3b", 0, 0, 0.5], ["F", "18f", 0.0593, 0.2128, 0.6344]], "relaxed_in": "r²SCAN", "starting_structure": "a calculated one from the Materials Project"}, "values": {"stable_charges": null, "transition_levels": null, "formation_energy_with_fermi_level_at_valence_band_top_eV": null, "formation_energy_with_fermi_level_in_mid_gap_eV": null}, "ground_state": {"method": "r²SCAN", "program": "our DFT code", "energy_above_hull_meV_per_atom": 279, "magnetic_order": "none"}, "notes_on_the_results": {"notes": ["The band edges are HSE06's, by our DFT code, 4.8 eV apart. Aligned by the mean electrostatic potential, HSE06's valence-band top lies 0.35 eV below r²SCAN's, and its conduction-band bottom 0.50 eV above r²SCAN's, whose gap is 3.94 eV with the supercell's settings. Unless it is said below, a deep level stays put while those edges move, so its depth changes by that edge's shift.", "The defect's levels aren't settled, since at a charge of +3, +2 and +1 the whole cell rearranged. Started from the same rearrangement, the perfect supercell gains nothing that matters in PBEsol, so the rearrangement is the defect's own, and reaches too far for this cell.", "The study goes on without counting those runs of the defect, so none of the numbers below is settled. That leaves no calculated state at a charge of +2 and +1, though one there may be stable. It may lie far lower, so any formation energy below may be far too high, and any charge beyond those that were calculated is a guess. As the Fermi level rises through the gap, the defect's charge goes from +3 to +2, then +1, then 0. (+3/+2) isn't settled: at a charge of +2, a state that holds its electron may be missing. (+2/+1) isn't settled: at a charge of +2, a state that holds its electron may be missing. (+1/0) isn't settled: at a charge of +1, a state that holds its electron may be missing. It isn't known whether the defect can turn negative.", "At a charge of +3, it has 2 F at 1.91 to 1.97 Å, and one In atom has moved 1.0 Å away from it.", "Formation energy, not settled: 4.45 eV with the Fermi level in mid-gap (−2.72 eV at the valence-band top and 11.33 eV or less at the conduction-band bottom), under the conditions of growth that favour the defect most, with a chemical potential, counted from the element at 0 K, of 0.00 eV for As, in equilibrium with elemental As. Under the conditions that favour it least, it costs 2.62 eV more. Where the energy is below zero, the defect would form until it had moved the Fermi level. These energies put the crystal 279 meV per atom above its competing phases of other formulas, so it is taken as level with them, which narrows the chemical potentials' range or fixes them.", "At a charge of +3, +2 and +1 at least one starting structure didn't settle, or rearranged the whole cell, and is left out. The search stops at a charge of +3, though the defect has more electrons to lose. So a level may be missing, and the formation energy too high where the Fermi level is low. Not every starting structure settled in the search for a distortion that traps an electron at a charge of +3, so a lower state at a charge of +2 may have been missed.", "These further numbers aren't settled. States at a charge of +3, +2 and +1 aren't counted, since the whole cell rearranged. If they are counted, then by r²SCAN's own states, at +3, +2 and +1, the metastable (+2/+1) lies 1.56 eV above the valence-band top, (+3/+1) lies 1.68 eV above the valence-band top, the metastable (+3/+2) lies 1.80 eV above the valence-band top and the uncounted state at a charge of +2 misses being stable by 0.12 eV. The formation energy in mid-gap is then 1.28 eV, under the conditions of growth that favour the defect most. At a charge of +2 the search for a trapped electron found one that is bound by 3.07 eV, but without the electron that structure relaxes in PBEsol to 0.15 eV below the counted one at +3. The distortion that traps the electron costs 1.40 eV, so that its light would peak at 0.31 eV."], "on_the_method": {"known_error": "This sort of defect wasn't checked systematically, but donors' levels deeper than 0.1 eV were 0.4 eV from measured ones on average, and anion vacancies' 0.6 eV; formation energies were 0.5 eV off for Schottky and Frenkel pairs, nearly all in halides, and a like calculation of neutral oxygen vacancies was 0.8 eV off."}}, "run_times": {"this_property": ["Our DFT code, r²SCAN single point, 2 runs (8 atoms): 5 s (81 k-points) and 8 s (320 k-points) on 4 vCPUs (AMD EPYC).", "Our DFT code, HSE06 single point with band energies (8 atoms, 54 k-points, bands at 2 k-points): 19 s on 16 vCPUs (AMD EPYC).", "Our DFT code, r²SCAN single point with band energies (8 atoms, 160 k-points, bands at 4 k-points): 5 s on 4 vCPUs (AMD EPYC).", "Our DFT code, r²SCAN DFPT Γ-point phonons, permittivity and Born charges with their ground state (8 atoms, 81 k-points, further k-points of its own for the field's response): 23 s on 16 vCPUs (AMD EPYC).", "pydefect, finite-size charge corrections, 21 runs: 2 to 4 s each on 4 vCPUs (AMD EPYC), summing to 55 s.", "Its runs, timed or not, include those on the perfect crystal, and any on an element, but not those behind its hull of competing phases."]}}